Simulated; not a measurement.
{"material": "amorphous SiO₂/largely crystalline HfO₂ with an oxide layer of 50% Ce and 50% Mg", "family": "dipole layers between amorphous silica and largely crystalline hafnia", "design": {"dopant": "Ce", "codopant": "Mg", "share": 50}, "added_cations_1e14_per_cm2": {"Ce": 3.63, "Mg": 3.63}, "method": "Learned potentials made this structure. NEP89 quenched the two films, and PET-MAD relaxed them, and then, with every mass set to 25 u, melted the middle of the stack at 5000 K, held it at 3200 K for 4.5 ps, cooled it to 1400 K in 9 ps and then to 100 K, and relaxed it. r²SCAN at 500 eV (PAW, Γ point, dipole correction) then relaxed it for up to 12 steps, towards 0.12 eV/Å. Atoms tagged 0 stayed where the potentials put them, and those tagged 2 moved as one body. The undoped stacks' and crystalline oxides' values were calculated beforehand in the DFT code, with the same PAW files. A threshold shift is the vacuum step of a blank, which is the same stack with a layer of HfO₂, less this stack's.", "check_against_measurements": "This method missed its check: for six elements, differences between mean shifts were 0.32 V off, where 0.25 was allowed and predicting no change gives 0.44. That supports a large change's direction, and not its size. The other quantities are unchecked. No measured shift was compared for Ce.", "limits": "There is no silicon channel, gate metal or fixed charge, and the layer was put at the interface by hand. The potentials have no explicit long-range electrostatics. PET-MAD's energies favour large dipoles more than r²SCAN's do, so it probably exaggerates differences between layers. The slab's free faces can set its gap. The melt's height is fixed by an assumed volume for each oxide, which the added thickness mostly repeats.", "note": "This is one small glass. Its step scatters from glass to glass by 0.6 to 1.2 V, depending on the layer, so only the mean of many is a prediction. A state's shares are as the DFT code divides it among the atoms, and another division would give other shares.", "zero_of_the_shifts": "The blank only adds HfO₂ to HfO₂, which should shift nothing, yet its vacuum step lies 0.26 ± 0.05 V from that of the stack with no layer, for an unknown cause. So the zero of these shifts is unsure by about that much, and those from the blank were mostly more negative than the measured ones.", "threshold_shift_of_all_cells_V": {"mean": -0.422, "standard_error": 0.064, "cells": 125, "mean_from_the_stack_with_no_layer": -0.147}, "r2SCAN": {"vacuum_step_hafnia_less_silica_eV": -0.821, "slab_gap_eV": 0.81, "highest_filled_state_shares": {"Si": 0.0, "O": 0.95, "Hf": 0.04, "Ce": 0.0, "Mg": 0.0}, "lowest_empty_state_shares": {"Si": 0.0, "O": 0.04, "Hf": 0.0, "Ce": 0.96, "Mg": 0.0}, "threshold_shift_V": -0.974, "largest_force_left_eV_per_angstrom": 0.081, "dopants": {"Ce": {"effective_coordination_number": 5.54, "oxygen_bond_angstrom": 2.258, "share_of_its_oxygens_on_Si": 0.2, "share_of_its_oxygens_on_Hf": 0.75}, "Mg": {"effective_coordination_number": 4.08, "oxygen_bond_angstrom": 2.011, "share_of_its_oxygens_on_Si": 0.5, "share_of_its_oxygens_on_Hf": 0.62}}, "Si_O_Si_bridges": 42, "oxygens_on_one_Si": 12, "O_O_bonds": 0}, "structure_from_the_learned_potentials": {"cell_angstrom": [10.5, 10.5, 29.0], "elements": "Si O O Si O O Si O O O O O O O O O O O Si Si O Si O O O O Si Si O O Si O O Si Si O Si O Si Si O O O O Si Si O O O O O O O Si Si O O O Si Si Si O O Si O O O Si O O O Si O O O O Hf O O O O Hf O O O O Hf O O O O O O Hf O Hf O O Hf O O O O Hf Hf Hf Hf Hf O Hf Hf Hf Hf O Hf Hf Hf O Hf O O O O Hf O Hf O O O O O O O O O O Hf O O Hf O Hf O O O O O O Ce O Ce Ce O O Ce O Mg O Mg O Mg O Mg O", "tags": "00100110100011011001000010011011101100100111100001101101110010010111010111121121111211222212122221221222112121112122112211122111221212221122211211111111111111111111", "positions_angstrom": [[9.808, 4.388, 6.24], [6.827, 3.411, 8.033], [10.011, 6.695, 12.17], [0.954, 9.727, 6.687], [6.502, 7.398, 5.691], [4.866, 6.596, 10.137], [2.904, 4.452, 9.279], [2.878, 5.903, 8.595], [8.66, 7.509, 10.016], [0.759, 0.532, 5.701], [5.803, 4.938, 6.243], [9.678, 7.114, 7.695], [6.741, 6.412, 12.159], [4.65, 0.322, 11.645], [9.866, 4.404, 7.854], [3.153, 8.405, 9.578], [9.565, 9.807, 12.369], [4.779, 7.23, 7.528], [6.358, 0.833, 6.675], [8.633, 0.148, 11.345], [8.28, 4.0, 5.845], [10.03, 7.358, 6.132], [0.396, 3.266, 5.747], [7.738, 0.859, 7.574], [6.457, 4.584, 10.248], [0.888, 8.255, 6.006], [6.811, 3.658, 6.437], [10.136, 7.108, 10.616], [2.121, 10.281, 11.431], [4.859, 0.7, 7.391], [0.099, 4.346, 9.263], [2.415, 7.74, 12.173], [6.283, 2.115, 12.917], [3.263, 0.778, 7.825], [5.865, 3.41, 9.339], [2.67, 4.727, 10.862], [3.914, 7.117, 8.871], [10.159, 9.804, 7.709], [5.265, 3.712, 17.205], [6.037, 6.415, 6.886], [4.265, 3.652, 8.852], [0.495, 2.352, 12.55], [5.973, 2.035, 10.209], [1.539, 3.687, 8.903], [5.723, 5.676, 11.22], [0.844, 1.93, 6.552], [7.196, 6.24, 8.045], [6.655, 10.052, 5.694], [10.175, 5.834, 5.565], [3.177, 2.356, 11.74], [0.249, 5.841, 9.831], [2.39, 1.992, 7.115], [0.638, 8.362, 10.359], [3.302, 0.912, 11.022], [7.415, 8.677, 6.088], [6.299, 7.77, 18.774], [9.826, 3.518, 10.412], [3.212, 0.98, 9.423], [9.21, 0.554, 8.221], [8.287, 7.394, 8.463], [3.343, 3.96, 12.114], [6.299, 2.237, 5.83], [8.869, 8.301, 5.444], [2.15, 8.633, 10.865], [10.222, 1.77, 7.751], [8.841, 3.933, 12.951], [8.662, 1.689, 11.855], [6.051, 1.166, 11.613], [7.6, 8.695, 7.73], [9.114, 0.252, 9.799], [2.43, 9.941, 7.355], [9.632, 2.958, 11.908], [0.38, 5.098, 17.522], [7.054, 10.381, 11.455], [6.266, 5.275, 19.926], [6.188, 9.001, 23.545], [6.568, 1.214, 16.869], [0.655, 1.41, 18.083], [2.69, 9.003, 23.547], [9.648, 5.372, 19.875], [9.546, 9.84, 17.089], [9.29, 5.196, 15.978], [5.362, 5.318, 17.176], [4.435, 6.598, 21.542], [6.384, 10.497, 19.727], [6.691, 9.706, 17.22], [4.433, 2.6, 23.119], [9.686, 6.562, 23.504], [0.937, 9.322, 21.734], [2.686, 3.748, 23.556], [1.681, 2.559, 16.037], [6.184, 1.307, 23.49], [8.205, 1.342, 18.053], [2.687, 10.438, 22.013], [0.929, 1.352, 21.534], [6.189, 10.438, 22.017], [4.432, 1.347, 21.533], [2.74, 6.31, 15.343], [9.688, 10.442, 22.02], [9.688, 9.005, 23.551], [9.682, 10.436, 19.888], [4.438, 9.32, 21.728], [7.937, 1.351, 21.537], [4.438, 7.854, 23.123], [0.914, 6.203, 19.238], [7.923, 6.378, 19.376], [0.934, 2.6, 23.124], [2.666, 1.441, 17.501], [6.181, 3.749, 23.546], [9.86, 1.394, 16.511], [8.165, 9.66, 18.741], [0.906, 10.032, 18.931], [7.939, 7.854, 23.124], [3.636, 3.429, 17.381], [6.185, 5.188, 22.023], [2.685, 5.189, 22.029], [2.378, 8.03, 16.667], [9.009, 7.995, 19.275], [0.937, 7.856, 23.129], [9.685, 1.309, 23.494], [4.394, 8.314, 16.758], [3.661, 8.222, 19.312], [6.104, 2.842, 18.296], [9.687, 5.192, 22.03], [7.94, 6.6, 21.542], [2.083, 4.71, 16.465], [0.623, 4.776, 15.002], [8.132, 6.122, 17.356], [7.937, 4.074, 21.736], [7.941, 9.323, 21.731], [1.138, 8.333, 15.042], [2.687, 6.561, 23.5], [2.582, 6.23, 17.756], [2.683, 1.307, 23.484], [0.936, 4.075, 21.742], [6.19, 6.558, 23.494], [7.412, 3.017, 14.33], [1.056, 8.068, 18.388], [4.432, 4.071, 21.731], [7.935, 2.602, 23.124], [9.684, 3.751, 23.556], [4.933, 9.504, 18.523], [0.021, 0.58, 14.778], [0.933, 6.603, 21.546], [2.11, 10.054, 17.018], [2.533, 5.277, 19.968], [4.797, 4.658, 12.179], [9.557, 6.764, 14.704], [6.334, 7.208, 16.219], [7.412, 8.32, 14.93], [1.357, 6.518, 13.647], [9.44, 9.026, 14.854], [5.846, 2.972, 15.823], [2.52, 4.241, 13.451], [4.418, 6.295, 19.238], [9.12, 3.171, 15.81], [8.318, 5.959, 13.109], [7.5, 5.034, 14.872], [0.604, 0.416, 12.818], [2.682, 0.296, 19.453], [7.239, 2.013, 19.741], [7.761, 1.163, 15.278], [1.139, 3.053, 14.206], [4.579, 0.716, 17.361]]}, "structure_after_r2SCAN": {"cell_angstrom": [10.5, 10.5, 29.0], "elements": "Si O O Si O O Si O O O O O O O O O O O Si Si O Si O O O O Si Si O O Si O O Si Si O Si O Si Si O O O O Si Si O O O O O O O Si Si O O O Si Si Si O O Si O O O Si O O O Si O O O O Hf O O O O Hf O O O O Hf O O O O O O Hf O Hf O O Hf O O O O Hf Hf Hf Hf Hf O Hf Hf Hf Hf O Hf Hf Hf O Hf O O O O Hf O Hf O O O O O O O O O O Hf O O Hf O Hf O O O O O O Ce O Ce Ce O O Ce O Mg O Mg O Mg O Mg O", "tags": "00100110100011011001000010011011101100100111100001101101110010010111010111121121111211222212122221221222112121112122112211122111221212221122211211111111111111111111", "positions_angstrom": [[9.808, 4.388, 6.24], [6.827, 3.411, 8.033], [10.019, 6.848, 12.102], [0.954, 9.727, 6.687], [6.502, 7.398, 5.691], [4.836, 6.569, 10.132], [2.924, 4.465, 9.343], [2.878, 5.903, 8.595], [8.67, 7.547, 10.001], [0.759, 0.532, 5.701], [5.803, 4.938, 6.243], [9.678, 7.114, 7.695], [6.736, 6.509, 12.077], [4.675, 0.209, 11.52], [9.866, 4.404, 7.854], [3.202, 8.455, 9.501], [9.626, 9.799, 12.285], [4.779, 7.23, 7.528], [6.358, 0.833, 6.675], [8.654, 0.172, 11.336], [8.28, 4.0, 5.845], [10.03, 7.358, 6.132], [0.396, 3.266, 5.747], [7.738, 0.859, 7.574], [6.434, 4.547, 10.274], [0.888, 8.255, 6.006], [6.811, 3.658, 6.437], [10.166, 7.161, 10.535], [2.129, 10.292, 11.351], [4.859, 0.7, 7.391], [0.1, 4.336, 9.244], [2.477, 7.751, 12.024], [6.219, 2.122, 12.734], [3.263, 0.778, 7.825], [5.858, 3.397, 9.321], [2.73, 4.674, 10.96], [3.914, 7.117, 8.871], [10.159, 9.804, 7.709], [5.291, 3.709, 16.834], [6.037, 6.415, 6.886], [4.265, 3.652, 8.852], [0.586, 2.438, 12.297], [5.98, 1.968, 10.092], [1.558, 3.695, 8.97], [5.724, 5.688, 11.207], [0.844, 1.93, 6.552], [7.196, 6.24, 8.045], [6.655, 10.052, 5.694], [10.175, 5.834, 5.565], [3.313, 2.312, 11.743], [0.246, 5.812, 9.873], [2.39, 1.992, 7.115], [0.677, 8.388, 10.218], [3.339, 0.896, 10.982], [7.415, 8.677, 6.088], [6.24, 7.748, 18.423], [9.715, 3.447, 10.251], [3.195, 1.021, 9.403], [9.21, 0.554, 8.221], [8.287, 7.394, 8.463], [3.455, 3.895, 12.207], [6.299, 2.237, 5.83], [8.869, 8.301, 5.444], [2.176, 8.668, 10.758], [10.222, 1.77, 7.751], [8.889, 4.036, 12.751], [8.707, 1.687, 11.957], [6.037, 1.112, 11.492], [7.6, 8.695, 7.73], [9.148, 0.333, 9.81], [2.43, 9.941, 7.355], [9.655, 2.987, 11.779], [0.423, 5.057, 17.174], [7.091, 10.368, 11.405], [6.26, 5.29, 19.535], [6.179, 9.058, 23.157], [6.62, 1.216, 16.515], [0.697, 1.369, 17.92], [2.68, 9.06, 23.159], [9.627, 5.408, 19.487], [9.627, 9.907, 16.767], [9.356, 5.187, 15.747], [5.344, 5.319, 16.794], [4.425, 6.655, 21.155], [6.401, 10.518, 19.34], [6.789, 9.718, 16.851], [4.424, 2.657, 22.731], [9.677, 6.619, 23.116], [0.927, 9.379, 21.346], [2.677, 3.805, 23.168], [1.548, 2.558, 15.941], [6.175, 1.364, 23.102], [8.247, 1.39, 17.72], [2.678, 10.494, 21.625], [0.919, 1.409, 21.146], [6.179, 10.495, 21.629], [4.423, 1.404, 21.145], [2.789, 6.371, 15.02], [9.678, 10.499, 21.632], [9.679, 9.062, 23.164], [9.7, 10.46, 19.539], [4.428, 9.377, 21.34], [7.928, 1.408, 21.15], [4.429, 7.911, 22.735], [0.911, 6.187, 18.866], [7.909, 6.428, 19.02], [0.925, 2.657, 22.736], [2.708, 1.438, 17.362], [6.172, 3.806, 23.158], [9.989, 1.48, 16.31], [8.199, 9.729, 18.424], [0.958, 9.981, 18.696], [7.93, 7.911, 22.736], [3.673, 3.408, 17.011], [6.175, 5.245, 21.635], [2.676, 5.246, 21.641], [2.504, 8.059, 16.427], [8.996, 8.035, 18.876], [0.928, 7.913, 22.741], [9.675, 1.366, 23.106], [4.519, 8.311, 16.267], [3.565, 8.26, 18.649], [6.132, 2.875, 17.937], [9.677, 5.249, 21.642], [7.93, 6.657, 21.154], [2.166, 4.681, 16.077], [0.636, 4.758, 14.665], [8.108, 6.148, 17.015], [7.928, 4.131, 21.349], [7.931, 9.38, 21.343], [1.197, 8.421, 14.783], [2.678, 6.618, 23.112], [2.612, 6.188, 17.384], [2.673, 1.364, 23.097], [0.926, 4.132, 21.354], [6.18, 6.615, 23.106], [7.457, 3.027, 14.044], [1.028, 8.036, 18.034], [4.423, 4.128, 21.344], [7.925, 2.659, 22.736], [9.675, 3.808, 23.168], [5.021, 9.482, 18.088], [0.126, 0.717, 14.533], [0.923, 6.66, 21.158], [2.168, 10.08, 16.792], [2.542, 5.289, 19.59], [4.857, 4.701, 12.245], [9.669, 6.819, 14.594], [6.375, 7.086, 15.736], [7.509, 8.261, 14.558], [1.352, 6.571, 13.468], [9.54, 9.085, 14.674], [5.885, 2.993, 15.469], [2.752, 3.996, 13.636], [4.418, 6.293, 18.866], [9.129, 3.186, 15.538], [8.344, 6.082, 12.976], [7.515, 5.11, 14.631], [0.65, 0.48, 12.628], [2.711, 0.323, 19.229], [7.256, 2.083, 19.376], [7.789, 1.175, 14.926], [1.126, 2.927, 14.062], [4.624, 0.723, 17.031]]}, "run_times": ["melt and quench of 2 cells with the learned potential PET-MAD, 64 runs (164 atoms): 2,116 to 5,305 s each on 4 vCPUs (AMD EPYC, Intel Xeon).", "r²SCAN relaxation, 128 runs (164 atoms): 418 to 20,547 s each on 16 vCPUs (AMD EPYC, Intel Xeon).", "HSE06 single point, 4 runs (164 atoms): 503 to 865 s each on 16 vCPUs (AMD EPYC, Intel Xeon)."]}